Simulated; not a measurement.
{"subject": "Segregation of F to the coincidence interface of Mo(110) with N-terminated WC-type TaN(0001)", "series": ["Guests at the coincidence interface of Mo(110) with N-terminated WC-type TaN(0001), in which the guest changes", "F at the interfaces of Mo (bcc), in which the other material or the faces that meet changes"], "method": "Plane-wave PAW r²SCAN, at a cutoff of 570 eV, with no spin–orbit coupling, zero-point energy or entropy. The periodic cell has 187 sites and one guest for every 1.05 nm² of the interface, 7.7 Å from its images. Its size is fixed, and its second interface, whose atoms are held, is 12.6 Å away across the Mo. The learned potential PET-MAD proposed forms at the interface from 106 starts. r²SCAN relaxed 7 of those forms, mostly the likeliest to be lowest. The perfect crystal, in a cell of 128 sites, was searched likewise. The starts had the guest both on sites and in holes, and an atom that it replaces goes to the perfect crystal. A guest beside a vacancy wasn't tried, and a large one may lie lower there. Nor was it tried on the sites of the TaN or inside that, where it may lie lower. Relaxations ran to 0.015 eV/Å, looser than the program's default, on 3 k-points with a Gaussian smearing of 0.25 eV. Each energy is a single point on 24 k-points, at a smearing of 0.15 eV, with a search for lower electronic states, extrapolated to no smearing. In those the program solves a few k-points and interpolates to the rest, which isn't its default, and the search's trials take a coarser mesh. The other cells' meshes are about as dense. The other methods are such single points on r²SCAN's lowest structures, scaled to their own volume of Mo: PBEsol (510 eV, lengths × 0.9932) and RPBE (510 eV, lengths × 1.008). Neighbours are an element's atoms up to 1.25 times as far as its nearest. A segregation energy is a form's energy less that of the guest's lowest form in the perfect crystal, so a negative one means that the interface binds it. Whether the guest would dissolve or precipitate isn't tested.", "known_errors": "In our tests on 6 cases at interfaces, twice the area moved the lowest segregation energy by 0.04 eV on average (8% of the mean size, and at most 0.11 eV), and the change in the work of separation by 0.07 eV on average (8% of the mean size, and at most 0.18 eV). Harder searches on other potentials found a form over 0.05 eV lower, in the bulk or at the interface, in none of 20 random cases, and on the faces in 4 of 20. None of those tests had a compound wire or SiO2. ", "lab_check": "Too few measurements could be compared to pass or fail our segregation energies at interfaces. Against the only one, a loosely measured enthalpy at Al's interface with Al₂O₃, r²SCAN bound the guest too weakly, by 57% of the measured size.", "clean_interface": {"method": "r²SCAN", "surface_cells_of_wire_and_partner": [15, 14], "angle_between_their_shortest_lattice_vectors_deg": 0.4, "wire_strain_percent": 0, "partner_principal_strains_percent": [1.4, -0.7], "wire_thickness_A": 12.6, "partner_thickness_A": 10.1, "wire_atoms_in_a_full_layer": 15, "wire_atoms_added_at_the_interface": -1, "wires_outer_layers": [{"atoms": 14, "spacing_from_the_partners_first_layer_A": 1.42}], "pairs_across_the_interface": {"Mo-N": {"shortest_A": 2.14, "within_2.7_A": {"pairs_per_nm2": 39.9, "mean_A": 2.22}}, "Mo-Ta": {"shortest_A": 2.81, "within_3.89_A": {"pairs_per_nm2": 13.3, "mean_A": 2.83}}}, "work_of_separation_J_m2": 5.68, "parted_face": "The faces keep the interface's own arrangement or number of atoms, so they aren't both perfect.", "work_of_adhesion_against_a_perfect_face_J_m2": 5.22, "work_of_parting_one_layer_within_the_wire_J_m2": 5.94, "found_by": "learned potentials' searches over translations and the number of the wire's atoms, with the lowest forms relaxed in r²SCAN. The orientation and termination were chosen, and the interface was kept sharp."}, "in_the_perfect_crystal": [{"form": "in place of Mo", "r²SCAN": {"site_without_the_guest": {"neighbours": "14 Mo at a mean 2.91 Å", "Voronoi_volume_A3": 15.6}, "guest_off_that_site_A": 1.08, "guest_to_neighbours_A": {"Mo": [2.16, 2.32, 2.32, 2.33, 2.33]}, "guest_Voronoi_volume_A3": 14.8, "largest_move_of_the_host_A": 0.09, "guest_Bader_charge_e": -0.79}}, {"form": "interstitial", "r²SCAN": {"nearest_site_of_the_clean_cell_A": 1.76, "guest_to_neighbours_A": {"Mo": [2.03, 2.03, 2.03, 2.03]}, "guest_Voronoi_volume_A3": 11.0, "largest_move_of_the_host_A": 0.28, "guest_Bader_charge_e": -0.82, "above_the_lowest_eV": 0.34}}], "at_the_interface": [{"form": "interstitial, 1.1 Å from the plane", "such_places_per_nm2": 0.95, "r²SCAN": {"nearest_site_of_the_clean_cell_A": 1.72, "guest_to_neighbours_A": {"Mo": [2.04, 2.1, 2.11, 2.16], "N": [2.47, 2.54, 2.69]}, "guest_Voronoi_volume_A3": 11.2, "largest_move_of_the_host_A": 0.46, "guest_Bader_charge_e": -0.78, "segregation_energy_eV": -2.18}}, {"form": "interstitial, 1.1 Å from the plane", "such_places_per_nm2": 0.95, "r²SCAN": {"nearest_site_of_the_clean_cell_A": 1.59, "guest_to_neighbours_A": {"Mo": [2.05, 2.1, 2.11, 2.18], "N": [2.48, 2.51, 2.71]}, "guest_Voronoi_volume_A3": 11.1, "largest_move_of_the_host_A": 0.63, "guest_Bader_charge_e": -0.78, "segregation_energy_eV": -2.08}}, {"form": "interstitial, 1.1 Å from the plane", "such_places_per_nm2": 0.95, "r²SCAN": {"nearest_site_of_the_clean_cell_A": 1.65, "guest_to_neighbours_A": {"Mo": [2.04, 2.09, 2.1, 2.13], "N": [2.49, 2.6, 2.64]}, "guest_Voronoi_volume_A3": 11.4, "largest_move_of_the_host_A": 0.44, "guest_Bader_charge_e": -0.78, "segregation_energy_eV": -2.06}}, {"form": "interstitial, 1.2 Å from the plane", "such_places_per_nm2": 0.95, "r²SCAN": {"nearest_site_of_the_clean_cell_A": 1.67, "guest_to_neighbours_A": {"Mo": [2.05, 2.08, 2.08, 2.22], "N": [2.54, 2.58, 2.66]}, "guest_Voronoi_volume_A3": 11.0, "largest_move_of_the_host_A": 0.45, "guest_Bader_charge_e": -0.78, "segregation_energy_eV": -1.89}}, {"form": "interstitial, 1.2 Å from the plane", "such_places_per_nm2": 0.95, "r²SCAN": {"nearest_site_of_the_clean_cell_A": 1.65, "guest_to_neighbours_A": {"Mo": [2.04, 2.08, 2.1, 2.12], "N": [2.49, 2.6, 2.62]}, "guest_Voronoi_volume_A3": 11.3, "largest_move_of_the_host_A": 0.45, "guest_Bader_charge_e": -0.78, "segregation_energy_eV": -1.85}}, {"form": "interstitial, 1.3 Å from the plane", "such_places_per_nm2": 0.95, "r²SCAN": {"nearest_site_of_the_clean_cell_A": 1.78, "guest_to_neighbours_A": {"Mo": [2.06, 2.07, 2.13, 2.32, 2.37], "N": [2.64, 2.64, 2.72]}, "guest_Voronoi_volume_A3": 10.9, "largest_move_of_the_host_A": 0.32, "guest_Bader_charge_e": -0.79, "segregation_energy_eV": -1.7}}], "lowest_form": {"segregation_energy_eV": {"r²SCAN": -2.18, "PBEsol": -1.8, "RPBE": -1.77}, "agreement": "The methods agree on the sign. In r²SCAN, PBEsol and RPBE the interface binds the guest. They span 0.41 eV, or 19% of the largest."}, "cohesion": {"method": "The cell is parted between its two materials by 13 Å of vacuum, with a dipole correction, and relaxed. The change in the work of separation is the guest's energy on the faces less that in its lowest form at the interface (Rice and Wang's measure), so a positive one strengthens it and a negative one embrittles it. This is ideal brittle parting, with no plasticity, and it matters only as far as the guest gathers there. r²SCAN relaxed 13 forms on the faces, all but one from the potential. Places that would also send a loosely bound Mo atom of the face to the perfect crystal aren't counted. The two materials stay joined at the cell's second interface.", "lab_check": "This sort missed its lab check, of the sign of a guest's effect on adhesion. With the guest in the lowest form that counted on either face, r²SCAN (in some cases r²SCAN+rVV10) had the right sign in 12 of 13 cases where it lowers a measured adhesion, and in 6 of 11 where it raises one (3 of 11 before we found values on oxides' faces unsound, and stopped counting them). With the guest kept on the wire's face those were 9 of 13 and 9 of 11. Most of the measurements are loose, and a bare face can be far more reactive than a real one.", "doubts": ["Some of these results are doubtful; see the notes after them."], "with_the_guest_on_the_face_of_the_wire": {"form": "added, 1.4 Å beyond the outermost plane of the face of Mo", "r²SCAN": {"guest_to_neighbours_A": {"Mo": [2.09, 2.11]}, "largest_move_of_the_host_A": 0.1, "guest_Bader_charge_e": -0.74, "change_in_work_function_eV": 0.08, "segregation_energy_eV": -5.88}, "change_in_work_of_separation_eV_per_guest": {"r²SCAN": -3.7, "PBEsol": -3.99, "RPBE": -3.95}, "at_this_coverage": {"r²SCAN": {"J_m2": -0.56, "percent_of_the_clean_work": -9.9}}, "agreement": "The methods agree on the sign. In r²SCAN, PBEsol and RPBE it lowers the work of this parting, which isn't the easiest. They span 0.29 eV, or 7% of the largest."}, "with_the_guest_on_the_face_of_the_other_material": {"form": "added, on an atom of Ta that has come out through the N layer of the face of TaN", "r²SCAN": {"guest_to_neighbours_A": {"Ta": [1.86]}, "largest_move_of_the_host_A": 0.13, "guest_Bader_charge_e": -0.65, "change_in_work_function_eV": 1.21, "segregation_energy_eV": -6.7}, "change_in_work_of_separation_eV_per_guest": {"r²SCAN": -4.52, "PBEsol": -4.75, "RPBE": -4.91}, "at_this_coverage": {"r²SCAN": {"J_m2": -0.69, "percent_of_the_clean_work": -12.1}}, "agreement": "The methods agree on the sign. In r²SCAN, PBEsol and RPBE it lowers the work of separation of the interface. They span 0.39 eV, or 8% of the largest."}, "notes_on_the_results": {"doubts": ["Relaxed again without the guest, the host of the form on the Mo ends in another form, 1.39 eV below the clean parted cell in r²SCAN. The guest's energies there count from that host. If it takes that form only once the guest has gone, they're too high by as much.", "Relaxed again without the guest, the host of the form on the TaN ends in another form, 0.91 eV below the clean parted cell in r²SCAN. The guest's energies there count from that host. If it takes that form only once the guest has gone, they're too high by as much.", "In r²SCAN, on the faces, the cell without the guest is magnetic, which may be an artefact.", "So its faces are metastable, and the value of a guest that disturbs them is unsure by up to about 1.5 eV."]}}, "structure": {"about": "The lowest form at the interface, relaxed in r²SCAN, in Å, from the guest outwards. The interface is normal to z.", "cell": [[0.0, 7.718, 0.0], [-13.643, 0.0, 0.0], [0.611, 1.803, 22.695]], "atoms": "F 0.00 0.00 0.00; Mo -1.96 -0.40 0.42; Mo 1.51 -1.43 0.26; Mo 0.34 2.04 0.41; Mo -0.35 -0.57 -2.05; N -0.47 -1.55 1.87; N 1.59 0.75 1.83; N -1.46 1.33 1.83; Mo -1.30 2.01 -1.92; Mo 2.42 -0.48 -1.94; Mo 1.48 2.07 -1.96; Mo -0.73 -3.16 0.45; Mo 3.23 1.04 0.37; Ta 1.21 -0.95 3.18; Ta -1.72 -0.37 3.24; Mo 0.54 -3.12 -1.92; Ta 0.23 1.81 3.22; Mo -2.70 2.51 0.43; Mo -3.14 -0.65 -1.90; N 2.59 -2.13 1.85; N -3.39 -0.86 1.86; N 0.56 3.49 1.88; Mo 0.54 0.72 -4.16; Mo -2.21 -3.20 -1.89; Mo 2.24 3.78 0.45; Mo -3.68 -2.49 0.45; Mo 4.22 -1.62 0.40; Ta -0.75 -3.13 3.26; Ta 3.17 1.24 3.22; Mo -4.66 0.30 0.43; Mo -1.28 -1.86 -4.13; N -2.40 -3.63 1.87; Mo -2.20 0.71 -4.14; Mo 1.46 -1.85 -4.16; Mo -4.01 1.91 -1.89; Mo 3.28 -3.05 -1.85; N 4.50 0.11 1.83; Ta -2.70 2.40 3.26; N 3.55 2.86 1.84; N -0.41 -1.48 4.67; N 1.54 0.70 4.65; Mo 4.18 2.10 -1.82; N -1.39 1.28 4.69; N -4.32 1.89 1.85; Mo -0.37 3.29 -4.16; Mo 3.27 0.75 -4.15; Mo 5.12 -0.52 -1.83; Ta 4.16 -1.52 3.24; Ta -3.68 -2.56 3.28; Ta 2.21 4.00 3.25; N 2.52 -2.05 4.66; Ta -4.65 0.21 3.27; Mo 2.36 3.32 -4.13; N -3.34 -0.91 4.71; N 0.57 3.47 4.68; Mo -4.02 -1.88 -4.09; Mo -3.10 3.28 -4.11; Mo 4.17 -1.84 -4.10; Mo -5.82 -0.63 -1.84; Mo -4.90 -3.23 -1.85; Mo 6.11 0.70 0.41; Mo 5.17 3.36 0.40; Ta 1.22 -0.94 6.09; N 5.48 -2.62 1.84; Mo -5.60 3.00 0.42; Ta 0.24 1.81 6.10; Ta -1.71 -0.38 6.13; N -5.28 -3.09 1.86; Mo -0.37 -0.53 -6.38; Mo -4.93 0.70 -4.09; N 4.47 0.16 4.68; N -6.24 -0.35 1.85; N 3.50 2.91 4.68; N -2.37 4.04 4.71; N -4.32 1.84 4.72; Mo -1.28 2.03 -6.36; Mo 2.36 -0.55 -6.36; Mo -6.54 -2.00 0.42; Mo 1.45 2.04 -6.38; Ta -0.74 -3.14 6.12; Ta 6.09 0.72 3.25; Ta 5.13 3.46 3.24; Ta 3.17 1.26 6.10; Mo 6.01 -3.13 -1.81; Mo -3.09 -0.59 -6.31; N 6.44 2.37 1.85; Mo 0.54 -3.11 -6.37; Ta -2.69 2.38 6.15; Ta -5.61 2.95 3.27; Mo -6.71 1.97 -1.82; Mo 5.98 0.72 -4.06; Mo 5.08 3.31 -4.07; Mo -2.19 -3.14 -6.34; Ta 4.14 -1.48 6.11; Ta -6.58 -2.02 3.26; Ta -3.66 -2.57 6.16; Ta 2.19 4.02 6.10; N 5.45 -2.59 4.69; N -0.39 -1.50 7.53; N 1.55 0.70 7.52; Ta -4.64 0.19 6.17; Mo -4.01 1.98 -6.30; N -5.29 -3.12 4.72; N -1.37 1.27 7.54; Mo 3.26 -3.13 -6.35; Mo 4.16 2.01 -6.32; Mo -5.84 3.27 -4.07; N -6.26 -0.37 4.71; Mo -6.75 -1.87 -4.07; Mo 5.07 -0.58 -6.31; N 2.52 -2.05 7.53; N 6.42 2.38 4.71; N 0.58 3.46 7.53; N -3.33 -0.93 7.58; Mo -5.84 -0.60 -6.26; Mo -4.92 -3.18 -6.29; Mo 0.56 0.76 -8.62; Ta 6.09 0.73 6.14; Ta 5.11 3.48 6.13; N 4.46 0.18 7.55; N 3.49 2.92 7.54; Ta -5.61 2.94 6.17; Mo -1.27 -1.81 -8.61; N -2.35 4.03 7.57; Mo -2.21 0.76 -8.60; N -4.31 1.84 7.61; Mo 1.47 -1.84 -8.63; Ta 1.23 -0.96 8.97; Ta 0.27 1.79 8.98; Ta -1.66 -0.39 9.00; Mo 3.28 0.67 -8.60; Ta -6.58 -2.02 6.16; Mo 5.98 -3.17 -6.29; Mo -6.75 1.98 -6.27; Mo -4.03 -1.87 -8.49; Ta 3.15 1.27 8.98; N 5.43 -2.56 7.57; Mo -0.36 -4.38 -8.63; Ta -2.65 2.38 9.04; Mo 4.19 -1.94 -8.59; N -5.29 -3.12 7.62; Mo -4.94 0.67 -8.47; N -6.27 -0.35 7.60; Mo 2.38 -4.44 -8.62; Ta 4.11 -1.46 8.99; Ta 2.18 4.01 8.98; Ta -3.64 -2.58 9.06; Ta -0.69 4.56 9.00; Mo -3.13 -4.41 -8.57; Ta -4.62 0.19 9.08; N 6.41 2.41 7.59; Mo 5.97 0.59 -8.47; N -0.34 -1.51 10.29; N -1.30 1.26 10.27; N 1.56 0.65 10.37; N -3.22 -0.94 10.29; Mo -0.36 -0.35 -10.85; N 2.50 -2.08 10.38; Ta 6.04 0.78 9.02; Ta 5.07 3.52 9.00; N 0.60 3.41 10.36; Mo 5.09 -4.54 -8.55; Mo -1.31 2.14 -10.74; Mo -6.76 -1.98 -8.50; Ta -5.62 2.97 9.09; Mo -3.09 -0.51 -10.70; Mo 2.49 -0.60 -10.86; Mo 1.54 2.10 -10.87; Mo -5.85 -4.52 -8.48; Mo 0.60 -2.96 -10.87; N -2.26 4.04 10.30; N 4.40 0.20 10.40; N 3.44 2.91 10.39; N -4.22 1.83 10.36; Mo -2.16 -3.01 -10.71; Ta 7.03 -1.97 9.05; Mo -4.08 2.00 -10.76; Mo 4.30 1.79 -10.84; Mo 3.43 -3.27 -10.86; N 5.34 -2.51 10.40; Mo 5.25 -0.88 -10.82; Mo -4.82 -3.13 -10.70; Mo -5.76 -0.74 -10.68; N -6.39 -0.25 10.41; N 6.29 2.49 10.41; N -5.34 4.67 10.47; Mo -6.74 1.64 -10.63; Mo 6.18 -3.53 -10.78"}, "run_times": ["relaxations with the learned potential PET-MAD, which propose the guest's sites, 4 runs (128 to 187 atoms): 80 to 878 s each on 16 vCPUs (AMD EPYC, Intel Xeon).", "r²SCAN relaxation, 3 runs (128 to 129 atoms): 215 to 326 s each on 8 vCPUs (AMD EPYC).", "r²SCAN relaxation, in which at least one calculation stopped for want of memory: 594 s on 8 vCPUs (AMD EPYC).", "r²SCAN relaxation, 11 runs (129 to 188 atoms): 245 to 1,361 s each on 16 vCPUs (AMD EPYC, Intel Xeon).", "r²SCAN single point, with a search for lower electronic states, in the DFT code, 4 runs (128 to 187 atoms): 343 to 1,414 s each on 16 vCPUs (AMD EPYC, Intel Xeon).", "PBEsol stresses of the perfect crystal, for its lattice, in the DFT code (1 atoms): 5 s on 16 vCPUs (AMD EPYC).", "PBEsol single point, with a search for lower electronic states, in the DFT code, 2 runs (128 atoms): 33 to 34 s each on one H200.", "RPBE stresses of the perfect crystal, for its lattice, in the DFT code (1 atoms): 4 s on 16 vCPUs (AMD EPYC).", "RPBE single point, with a search for lower electronic states, in the DFT code, 2 runs (128 atoms): 18 to 21 s each on one H200.", "r²SCAN single point, with a search for lower electronic states, in the DFT code, 13 runs (187 to 188 atoms): 59 to 279 s each on one H100.", "PBEsol single point, with a search for lower electronic states, in the DFT code, 9 runs (187 to 188 atoms): 28 to 64 s each on one H100.", "RPBE single point, with a search for lower electronic states, in the DFT code, 9 runs (187 to 188 atoms): 29 to 71 s each on one H100.", "r²SCAN relaxation, 31 runs (186 to 188 atoms): 24 to 64 s each on one H100."]}